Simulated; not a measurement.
{"formula": "ScAu3", "space_group": "Pmmn", "property": "surface energy and work function", "of": {"face": "(0 0 1)", "termination": "2 Au, with ScAu at 0.91 Å beneath it as cut"}, "method": {"name": "r²SCAN on a slab", "program": "dft", "known_error": "In our r²SCAN tests, work functions were 0.2 eV too low on average and up to 0.7 (37 faces of 16 crystals), and five elements' mean surface energies within 21% of measurement; compounds' are untested."}, "notes": ["The surface stress is rough: in our test on one face of a metal, it went from 0.8 to 1.9 N/m with the mesh and the thickness.", "The cut breaks 27.9 Au–Au (2.92 Å) and 14.0 Sc–Au (2.94 Å) bonds per nm², for the two new faces together.", "The slab is bare and stoichiometric. A learned potential (PET-OMat) chose its cut and starting positions, from which r²SCAN relaxed it. A reconstruction may have been missed, and no other thickness was tried.", "The values leave out spin–orbit coupling."], "caution": "The crystal's structure or ground state is in some doubt; see the notes after the results.", "structure": {"origin_choice": 2, "cell": {"a": 4.861, "b": 5.894, "c": 5.01}, "sites": [["Sc", "2a", 0.25, 0.25, 0.1549], ["Au", "2b", 0.25, 0.75, 0.1563], ["Au", "4e", 0.25, 0.5022, 0.6618]], "relaxed_in": "r²SCAN", "starting_structure": "a calculated one from the Materials Cloud three-dimensional crystals database, as copied in the data set Massive Atomic Diversity", "slab": {"atoms": 24, "thickness_A": 15.0, "surface_cell": {"a": 4.86, "b": 5.89, "gamma": 90.0}}}, "values": {"surface_energy_J_per_m2": 1.12, "work_function_eV": 4.45, "tensile_surface_stress_averaged_over_directions_N_per_m": 1.7, "outer_atoms_move_out_from_slab_middle_A": {"Au": -0.1}}, "ground_state": {"method": "r²SCAN", "program": "dft", "energy_above_hull_meV_per_atom": 10, "magnetic_order": "none"}, "notes_on_the_results": {"notes": ["The remaining notes are on the crystal's structure and ground state.", "Learned potentials relaxed some other structures of this formula and put them higher, and DFT didn't calculate them, so one may still be lower."]}, "run_times": {"this_property": ["The learned potential PET-OMat, first guess at the structure, which DFT may not use (8 atoms): 9 s on 4 vCPUs (AMD EPYC).", "The learned potential PET-OMat, screening and relaxations of candidate slabs, 3 runs (at most 112 atoms): from 22 s (1 face) to 2.2 min (13 faces) on 16 vCPUs, summing to 3.0 min.", "r²SCAN relaxation in a fixed cell, 5 runs (cell with vacuum): from 29 s (24 atoms, 56 k-points, 4 steps) to 2.7 min (48 atoms, 32 k-points, 4 steps) on 16 vCPUs, summing to 7.7 min.", "r²SCAN single point, 9 runs: from 13 s (8 atoms, 1,452 k-points) to 2.6 min (48 atoms, 72 k-points, cell with vacuum) on 16 vCPUs (AMD EPYC), summing to 7.7 min.", "Together these used 4.9 vCPU-hours.", "These runs were for 5 cuts of its faces together."]}}